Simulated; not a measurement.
{"formula": "MgIn6WO12", "space_group": "P-1", "property": "magnetic ground state among collinear orders", "method": {"name": "r²SCAN+U (U = 3 eV on W)", "program": "dft", "known_error": "On oxides and halides with a U in our tests, it told rightly whether a magnet has a net moment or is an antiferromagnet in 158 of 184, missed measured ordered moments by 0.3 μB on average, and gave an order to 10 of 11 that really have none. Its competing phases and elements may have used any of our builds. Put on one zero, their energies agreed within 0.13 meV per atom in nine of ten, but about one magnetic run in fifty ended in another state."}, "notes": ["The moments are spins alone, and a site's is that within a sphere whose radius is about 0.4 of its atom's shortest bond. That holds only a third to three quarters of a 4d or 5d ion's spin.", "The values with spin–orbit coupling rest on a further run, with no atom moved and the spins started along c. All the others leave it out.", "The crystal's structure is within 0.1 Å of space group R-3.", "The gap in r²SCAN+U may be too narrow, but a U on Mo or W can also open a gap in a crystal that is really a metal.", "The magnetic orders were compared without spin–orbit coupling, which is strong on W, and can change which is lowest.", "With a U, an order of the d orbitals can distort a crystal far more than it really does."], "caution": "Some of these results are doubtful; see the notes after them.", "structure": {"cell": {"a": 6.303, "b": 6.316, "c": 6.351, "alpha": 92.33, "beta": 91.85, "gamma": 91.74}, "sites": [["Mg", "1a", 0, 0, 0], ["In", "2i", 0.0569, 0.7613, 0.574], ["In", "2i", 0.2414, 0.4252, 0.9444], ["In", "2i", 0.4253, 0.9418, 0.2377], ["W", "1h", 0.5, 0.5, 0.5], ["O", "2i", 0.0433, 0.6879, 0.8964], ["O", "2i", 0.0967, 0.9524, 0.3101], ["O", "2i", 0.1993, 0.4241, 0.5811], ["O", "2i", 0.3079, 0.0959, 0.9568], ["O", "2i", 0.424, 0.8046, 0.5679], ["O", "2i", 0.4302, 0.5866, 0.1918]], "relaxed_in": "r²SCAN+U (U = 3 eV on W)", "starting_structure": "a calculated one from the Materials Project"}, "values": {"magnetic_order": "antiferromagnetic", "kind_of_order_is_decided_in_this_method": true, "net_moment_μB_per_formula_unit": 0.0, "site_moments_μB": {"W": [0.95, -0.95]}, "with_spin_orbit": {"sizes_of_spin_moments_μB": {"W": 0.92}}, "without_it_on_the_same_k_points": {"sizes_of_spin_moments_μB": {"W": 0.95}}, "list_of_orders": [{"order": "the ground state's order (spins opposed in half of the W–W pairs at 6.31 Å and all at 6.35 Å)", "energy_meV_per_magnetic_atom": -1.7}, {"order": "spins opposed in half of the W–W pairs at 6.31 Å and none at 6.35 Å", "energy_meV_per_magnetic_atom": -1.3}, {"order": "spins opposed in none of the W–W pairs at 6.31 Å and all at 6.35 Å", "energy_meV_per_magnetic_atom": -0.9}, {"order": "spins opposed in all of the W–W pairs at 6.31 Å and all at 6.35 Å", "energy_meV_per_magnetic_atom": -0.8}, {"order": "parallel spins", "energy_meV_per_magnetic_atom": 0}]}, "ground_state": {"method": "r²SCAN+U", "program": "dft", "energy_above_hull_meV_per_atom": 57}, "notes_on_the_results": {"notes": ["By their coarse meshes of k-points, the list's energies can be several meV off.", "The crystal's relaxation began in space group R-3 with 20 atoms in the primitive cell, and didn't keep that symmetry.", "Learned potentials relaxed some other structures of this formula and put them higher, and DFT didn't calculate them, so one may still be lower.", "The lowest calculated mixture of competing phases rests on the fitted energy of W, with which that metal's compounds are usually off by 0.1 eV for each of its atoms, and seldom by over 0.3. Alloys and other metal-rich compounds of W are left out in r²SCAN+U, and one of them might lower the mixture.", "Spins are opposed in half of the W–W pairs at 6.31 Å and in all at 6.35 Å. The spins form alternating (0 1 −1) layers, 4.6 Å apart. With its spins parallel, the net moment is 2.00 μB per formula unit, which counts the spin outside the spheres too.", "This is the lowest state found from nine collinear starts. The list's distances and energies, per W, are from rougher runs with fewer k-points, on the structure relaxed from parallel spins. With the full k-points, and relaxed only where that promised a gain, this state lies 1.7 meV per W below parallel spins. Relaxing this order promised next to no gain, so its structure is the one to which the parallel start relaxed. The list leaves out further states, from −0.8 up.", "The electrons with a U may settle in several states, and this is the lowest that a search found in this cell. The orbitals with a U have less symmetry than the starting structure, and the atoms were free to follow. A run that starts from free atoms' orbitals, with high parallel spins, ends instead in a metal. That lies 19 meV per atom above the lowest state that a search of the orbitals finds, with both on a starting guess that a learned potential had relaxed and DFT hadn't."]}}